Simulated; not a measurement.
{"formula": "Ba3MgAg", "space_group": "Cmcm", "property": "orbital make-up of the electronic states", "method": {"name": "r²SCAN, with Löwdin's projections of the states", "program": "our DFT code", "known_error": "In our tests on 61 crystals, our DFT code and VASP agreed within 0.05 eV on a centre and 1 point on a share nine times in ten, but another choice of orbitals often changes a share by 10 to 60% of itself, and typically moves a centre by 0.1 eV, or by 0.3 for an early metal's d and 0.7 for a metal's p."}, "notes": ["Our DFT code projects the states on free atoms' orbitals, made orthogonal by Löwdin's method, and our own script averages over energy, so counts and shares are approximate.", "A shell's centre is the mean energy of the middle 80% of its filled states, over all its element's atoms, and its marks are the means around their 10% and 90% points. Its count includes its share of the bonds, so a formally empty shell has one too.", "Energies are from the Fermi level, and states are counted down to −12 eV, or −17 for Ba 5p. A shell may have gaps between its marks, so its centre is a mean and needn't be a level. Weight in a distant band can pull a mark far out, and the centre too.", "Densities of states are of both spins, and are converged to about 5%, except beside narrow peaks and in dips. Those at the Fermi level are averaged over about 0.1 eV, so beside a steep edge they take in its tail.", "The rest of the states lies in shells that aren't named, such as most elements' outer s, or in no orbital, as between the atoms. Most metals' empty p shells aren't projected on, so their neighbours' counts and shares take in part of that weight.", "The empty d shell of Ba is projected on for the shares, and not for the counts.", "The d shell of Ba is wide enough to take in part of the neighbours' states, so its weight at the Fermi level can be too high.", "These states are calculated without spin–orbit coupling, which would split Ba 5p."], "caution": "The crystal's structure or ground state is in some doubt; see the notes after the results.", "structure": {"cell": {"a": 6.015, "b": 24.159, "c": 5.997}, "sites": [["Ba", "4c", 0, 0.0752, 0.25], ["Ba", "4c", 0, 0.2497, 0.25], ["Ba", "4c", 0, 0.4226, 0.25], ["Mg", "4c", 0, 0.8403, 0.25], ["Ag", "4c", 0, 0.6617, 0.25]], "relaxed_in": "r²SCAN", "starting_structure": "a calculated one from the Alexandria database"}, "values": {"filled_shells": {"Ba 5p": {"electrons_per_atom": 6.0, "centre_eV": -14.47, "lower_mark_eV": -14.7, "upper_mark_eV": -14.2}, "Ag 4d": {"electrons_per_atom": 9.9, "centre_eV": -4.47, "lower_mark_eV": -4.5, "upper_mark_eV": -4.4}}, "states_at_the_fermi_level_per_eV_per_atom": 0.85, "mean_states_per_eV_per_atom_in_ranges_from_the_fermi_level": {"−1.5 to 0 eV": 0.65, "−0.3 to 0 eV": 0.95, "0 to 0.3 eV": 0.92, "0 to 1.5 eV": 1.16}, "shares_at_the_fermi_level_percent": {"Ba 5d": 69, "Ag 4d": 1, "the rest": 31}, "states_at_the_fermi_level_per_eV_per_atom_of_its_element": {"Ba 5d": 0.97, "Ag 4d": 0.035}}, "ground_state": {"method": "r²SCAN", "program": "our DFT code", "energy_above_hull_meV_per_atom": null, "magnetic_order": "antiferromagnetic"}, "notes_on_the_results": {"notes": ["Within 1.5 eV of the Fermi level the density of states, per eV and atom and averaged over about 0.1 eV, is highest (1.55) at +1.25 eV. Within 1.5 eV of the Fermi level it is lowest (0.14) at the lower end of that range.", "The remaining notes are on the crystal's structure and ground state.", "The spin density's absolute value adds up to 1.12 μB per formula unit, and the moments within atomic spheres, without their signs, to 0.11. Before it's relaxed, this state lies 3.5 meV per atom below the one without spin, and 3.6 on a finer k-mesh. Another pattern of the spins is too close in energy to rank, so the pattern is in doubt, and with it the bands near the Fermi level. DFT often gives a metal weak moments that the real one lacks, so this one's may not be real.", "In its magnetic order, a distortion strains the crystal by up to 0.4% and shifts atoms by up to 0.02 Å, which is averaged out in the structure that is given.", "The energy above the hull has no value, since the competing phases weren't searched for spins that no one atom holds, which could lower them too."]}, "run_times": {"this_property": ["Our DFT code, r²SCAN single point with density of states, 4 runs (20 atoms, 75 k-points, 384-point k-mesh for the density of states, spin-polarised): 11 to 25 min each on 16 vCPUs (Intel Xeon), summing to 71 min.", "Of these, the runs added for the analysis of the shells (methods run: r²SCAN) used 10 vCPU-hours.", "Of these, the runs added for the analysis of the Fermi level (methods run: r²SCAN) used 8.6 vCPU-hours.", "A calculation may also rest on runs that weren't added for it."]}}